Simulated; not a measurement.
{"formula": "NaCa2SbO", "space_group": "P4/mmm", "property": "refractive index and optical absorption", "method": {"name": "r²SCAN by independent particles, moved to HSE06's gap, without excitons, local fields, phonons or spin–orbit coupling", "program": "dft", "known_error": "In our tests on 54 crystals with direct gaps over 1.2 eV, it missed the refractive index measured below the gap by 3% on average, while Abbe numbers were about a quarter too high, and absorption near the edge was often only half the measured."}, "notes": ["If p, d or f levels of Sb form a band edge, spin–orbit coupling mixes them, which can shrink the spread between polarisations.", "The onsets share the error of HSE06's gap. In our tests on 150 semiconductors to which it gave 1 to 4 eV, HSE06 missed the measured gap by 0.3 eV on average, and was up to about 1 eV too narrow in ionic ones.", "The remaining notes are on the crystal's structure and ground state.", "With spin–orbit coupling a gap in r²SCAN is usually too narrow, so it needn't be nearer the real one than the gap without."], "caution": "Some of these results are doubtful; see the notes after them.", "values": {"refractive_index_at_long_wavelengths": 2.63, "electronic_permittivity": 6.92, "refractive_index_at_589_nm": 2.88, "refractive_index_at_589_nm_by_polarisation": {"across c": 2.83, "along c": 3.0}, "birefringence_at_long_wavelengths": 0.271, "birefringence_at_589_nm": 0.167, "abbe_number": null, "onset_of_direct_absorption_at_1_per_μm_eV": 1.38, "onset_above_band_gap_eV": 0.04, "onset_of_direct_absorption_at_10_per_μm_eV": 2.51, "direct_absorption_at_589_nm_per_μm": 7.0, "efficiency_of_an_ideal_solar_cell_0.5_μm_thick_by_direct_absorption_percent": 32.0}, "structure": {"cell": {"a": 4.77, "c": 4.652}, "sites": [["Na", "1a", 0, 0, 0], ["Ca", "2e", 0, 0.5, 0.5], ["Sb", "1c", 0.5, 0.5, 0], ["O", "1b", 0, 0, 0.5]], "relaxed_in": "r²SCAN", "starting_structure": "a calculated one from the Alexandria database"}, "ground_state": {"method": "r²SCAN", "program": "dft", "energy_above_hull_meV_per_atom": 36, "magnetic_order": "none"}, "notes_on_the_results": {"notes": ["Every transition is moved up by 0.31 eV, which makes the least direct gap 1.35 eV, as in HSE06. That is also its band gap.", "The transition across r²SCAN's least direct gap, at Γ, is allowed: its Kane energy 2|p|²/m is 3.09 eV, as a mean over polarisations (0.00 across c and 9.3 along c). Another strong transition lies only 0.05 eV higher, and isn't counted.", "Some polarisation reaches 1 per μm at 1.35 eV, and at 1.53 eV all of them do, a spread of 0.18 eV. By axis, it is first reached at 1.53 eV across c and 1.35 eV along c.", "Up to 8 eV, the mean ε₂, smoothed by 0.1 eV, has a peak of 12 at 5.0 eV.", "Light of 589 nm lies above the direct gap, so the index there is the real part of a complex one, which we haven't tested and which can change fast with the wavelength. The mean index rises by 0.0764 from 656 to 486 nm, for an Abbe number of 24.7, which doesn't count, since the crystal absorbs at or near those wavelengths.", "Sunlight (AM1.5G) offers 34.8 mA/cm² above the band gap of 1.35 eV, of which a film 500 nm thick on a mirror, with no reflection at its front, absorbs 33.1. With only the radiative loss of a perfect absorber with that gap, a film's efficiency would be 32.0%.", "Spin–orbit coupling, which is left out, narrows the least direct gap by 0.18 eV, and may move the onsets by as much. The absorption at 589 nm could then be much stronger.", "The remaining notes are on the crystal's structure and ground state.", "Without spin–orbit coupling, a narrow gap in r²SCAN of a compound of Sb, Te, Hg or Tl can be too wide as well as too narrow."]}, "run_times": {"this_property": ["HSE06 single point with band energies (5 atoms, 128 k-points, bands at 2 k-points): 12 s on 16 vCPUs (Intel Xeon).", "r²SCAN single point with independent-particle optics (5 atoms, 150 k-points, 75-point k-mesh for the optics, 56 bands, k·p interpolation between the k-points): 30 s on 4 vCPUs (Intel Xeon).", "r²SCAN single point with independent-particle optics (5 atoms, 150 k-points, 1 k-point for the optics, 18 empty bands): 9 s on 4 vCPUs (Intel Xeon).", "Together these used 5.8 vCPU-minutes."]}}